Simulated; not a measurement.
{"formula": "Y3Co6Sn5", "space_group": "Immm", "property": "orbital make-up of the electronic states", "method": {"name": "r²SCAN, with Löwdin's projections of the states", "program": "our DFT code", "known_error": "In our tests on 61 crystals, our DFT code and VASP agreed within 0.05 eV on a centre and 1 point on a share nine times in ten, but another choice of orbitals often changes a share by 10 to 60% of itself, and typically moves a centre by 0.1 eV, or by 0.3 for an early metal's d and 0.7 for a metal's p."}, "notes": ["Our DFT code projects the states on free atoms' orbitals, made orthogonal by Löwdin's method, and our own script averages over energy, so counts and shares are approximate.", "A shell's centre is the mean energy of the middle 80% of its filled states, over all its element's atoms, and its marks are the means around their 10% and 90% points. Its count includes its share of the bonds, so a formally empty shell has one too.", "Energies are from the Fermi level, and states are counted down to −12 eV, or −17 for Y 4d, Sn 5s and Sn 5p. A shell may have gaps between its marks, so its centre is a mean and needn't be a level. Weight in a distant band can pull a mark far out, and the centre too.", "Densities of states are of both spins, and are converged to about 5%, except beside narrow peaks and in dips. Those at the Fermi level are averaged over about 0.1 eV, so beside a steep edge they take in its tail.", "The rest of the states lies in shells that aren't named, such as most elements' outer s, or in no orbital, as between the atoms. Most metals' empty p shells aren't projected on, so their neighbours' counts and shares take in part of that weight.", "The d shell of Y is wide enough to take in part of the neighbours' states, so its weight in the filled states and at the Fermi level can be too high.", "These states are calculated without spin–orbit coupling, which would split Sn 5p.", "The remaining notes are on the crystal's structure and ground state.", "r²SCAN puts the magnetic metals Cr, Fe and Co too low in energy beside many of their compounds, so one that has been made can seem unstable, most of all where that element is among its competing phases.", "r²SCAN can give a metal moments that are too large, or that the real one lacks, and can choose the wrong order."], "structure": {"cell": {"a": 4.243, "b": 9.806, "c": 12.527}, "sites": [["Y", "2a", 0, 0, 0], ["Y", "4i", 0, 0, 0.3174], ["Co", "4h", 0, 0.2063, 0.5], ["Co", "8l", 0, 0.2745, 0.1075], ["Sn", "2d", 0.5, 0, 0.5], ["Sn", "8l", 0, 0.3443, 0.3222]], "relaxed_in": "r²SCAN", "starting_structure": "a calculated one from the Materials Project"}, "values": {"filled_shells": {"Y 4d": {"electrons_per_atom": 2.2, "centre_eV": -2.51, "lower_mark_eV": -7.1, "upper_mark_eV": -0.4}, "Co 3d": {"electrons_per_atom": 7.8, "centre_eV": -2.23, "lower_mark_eV": -3.9, "upper_mark_eV": -0.6}, "Sn 5s": {"electrons_per_atom": 1.4, "centre_eV": -7.99, "lower_mark_eV": -9.8, "upper_mark_eV": -3.5}, "Sn 5p": {"electrons_per_atom": 3.0, "centre_eV": -3.15, "lower_mark_eV": -6.0, "upper_mark_eV": -0.9}}, "states_at_the_fermi_level_per_eV_per_atom": 0.64, "mean_states_per_eV_per_atom_in_ranges_from_the_fermi_level": {"−1.5 to 0 eV": 0.92, "−0.3 to 0 eV": 0.71, "0 to 0.3 eV": 0.45, "0 to 1.5 eV": 0.66}, "shares_at_the_fermi_level_percent": {"Co 3d": 57, "Y 4d": 19, "Sn 5p": 17, "Sn 5s": 2, "the rest": 6}, "states_at_the_fermi_level_per_eV_per_atom_of_its_element": {"Y 4d": 0.55, "Co 3d": 0.85, "Sn 5s": 0.029, "Sn 5p": 0.3}}, "ground_state": {"method": "r²SCAN", "program": "our DFT code", "energy_above_hull_meV_per_atom": 62, "magnetic_order": "antiferromagnetic"}, "notes_on_the_results": {"notes": ["Within 1.5 eV of the Fermi level the density of states, per eV and atom and averaged over about 0.1 eV, is highest (1.17) at the lower end of that range. Within 1.5 eV of the Fermi level it is lowest (0.37) at +0.25 eV."]}, "run_times": {"this_property": ["Our DFT code, r²SCAN single point with density of states (28 atoms, 108 k-points, 672-point k-mesh for the density of states, spin-polarised): 18 min on 16 vCPUs (Intel Xeon)."]}}